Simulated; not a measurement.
{"what": "Decomposition of SiF4 in the gas", "formula": "SiF4", "about": "The first step by which one uncharged molecule falls into two, in the gas, which competes with atomic layer deposition. Routes of several steps, chains of radicals, reactions between molecules and those on surfaces weren't searched, and any of them can be far faster. The molecule is a precursor, a co-reactant or a possible by-product of a cycle that deposits a conductor, and may never have been made. Formulas show which atoms are joined, and no multiple bonds.", "method": {"program": "The DFT code, in Gaussian basis sets, with all electrons and scalar relativity (X2C), but for the values that are marked as in plane waves.", "search": "The learned potential OrbMol-v2 searched each species' shapes, conformers and spins. It also ranked the breaking of every bond outside a ring, and the usual eliminations, in which an atom or group moves through a ring of up to six to another that then leaves. It sought the saddles of up to six with low products. DFT followed the loss of each ligand from a metal, and what the potential found likeliest of the rest. Retro-ene steps, those that break two bonds of a ring, and most within one alkyl group weren't searched.", "structures": "The lowest few forms of each low spin, and the saddles, were relaxed in PBE0-D3(BJ), which also gave the harmonic vibrations. That used x2c-TZVPPall on C and H, and the energies' basis on other atoms.", "energies": "Single points on those structures, each with a search for lower electronic states, in x2c-TZVPPall (quadruple zeta from K on) with added diffuse functions, and with no counterpoise correction. Open shells are unrestricted, and so is a singlet where that lowers it. Each species has the spin that is lowest in ωB97M-V, which is the main method, and a saddle has the molecule's. ωB97M(2) is a double hybrid, which can fail badly for a partly filled d shell.", "CCSD(T)": "On restricted Hartree–Fock orbitals, in x2c-TZVPPall, plus MP2's change on going to x2c-QZVPPall with added diffuse functions. Hf to Hg instead have cc-pwCVTZ-PP and cc-pwCVQZ-PP, with core potentials. The valence is correlated, with any shells just under it. It isn't extrapolated to a complete basis.", "plane_waves": "Four functionals that are used on metals' surfaces are shown for comparison, and enter no rate. They are PAW single points on the same structures and spins, with 10 Å or more between periodic images, and cutoffs centred on 510 or 570 eV. RPBE has no dispersion, and optB88-vdW is close kin to rev-vdW-DF2, so their agreement shows little.", "thermal_terms": "An ideal gas of rigid rotors with unscaled harmonic vibrations, in one conformer. The entropy of modes under about 100 cm⁻¹ is damped by Grimme's formula. All the methods share these terms, and the spin–orbit shift.", "charges_and_bond_orders": "Intrinsic charges come from the DFT code's own form of intrinsic atomic orbitals, and bond orders are Wiberg–Mayer indices in similar orbitals.", "rates": "A channel with a saddle has transition-state theory's rate, with no tunnelling. One without is a rough ceiling, as no path was calculated: the equilibrium constant, times the rate at which its products would rejoin at every collision of hard spheres 5 Å across. That ceiling and kT/h cap every channel. A barrier to rejoining, a change of spin or the need to line up can make the real rate lower by powers of ten. Each is then slowed to 100 Pa of N2 by Lindemann and Hinshelwood's formula, with strong collisions and harmonic states. They're forward rates alone, and an error of 10 kJ/mol changes one 8-fold at 300 °C. The shared entropies' error can be tenfold too, and isn't in the spread."}, "check_against_measurements": "On 36 measured main-group bond enthalpies (nearly all to H, halogens or alkyls, and none of them to Ga or In), ωB97M-V is off by a mean of 10 kJ/mol (3.1%), and passes the marks that were set beforehand. Against 5 measured rates of silanes' and aluminium alkyls' eliminations at high pressure, the rates were off by a mean factor of 18.1 in ωB97M-V, 19.8 in PBE0-D3(BJ) and 86.0 in r²SCAN-D4. As free-energy barriers, in ωB97M-V, 8 differences between them of over 0.2 eV (0.68 on average) were 29% off, and 100% had the right sign. So ωB97M-V missed our pass mark (tenfold, with differences under 50% off and 85% right in sign). No transition metal's rate was checked, nor the slowing at low pressure.", "searched": {"starts_of_the_molecule": 16, "channels_ranked_by_the_learned_potential": 2, "saddles_sought": 0, "saddles_that_it_found": 0}, "channels": [{"reaction": "SiF4 → SiF3 + F", "how": "a covalent bond breaks", "products_less_the_molecule": {"enthalpy_at_298_K_kJ_per_mol": {"ωB97M-V": 681.2, "PBE0-D3(BJ)": 654.2, "r²SCAN-D4": 664.1, "ωB97M(2)": 675.5, "CCSD(T)": 686.8}, "agreement": "They agree on its sign, and span 33 kJ/mol, or 5% of ωB97M-V's.", "the_same_in_plane_waves": {"rev-vdW-DF2": 673.9, "r²SCAN+rVV10": 671.9, "optB88-vdW": 669.8, "RPBE": 630.9}, "spin–orbit_shift_within_those_kJ_per_mol (only degenerate radicals' and atoms' first-order lowering)": -1.7, "PBE0-D3(BJ)_entropy_at_298_K_and_1_bar_J_per_mol_K": 158}, "ceiling_on_the_forward_rate_at_300_°C": {"log10_per_s_in_100_Pa_of_N2": {"ωB97M-V": -44.6, "PBE0-D3(BJ)": -42.3, "r²SCAN-D4": -43.1, "ωB97M(2)": -44.1, "CCSD(T)": -45.1}, "in_ωB97M-V": {"at_high_pressure": {"log10_per_s": -43.8, "Arrhenius_energy_kJ_per_mol": 680, "log10_of_the_prefactor_per_s": 18.2}, "log10_of_the_share_of_10_Pa_of_this_reactant_that_this_step_alone_would_split_at_equilibrium": -24.9}}}], "these_channels_together": {"conditions": "10 Pa of the vapour in 100 Pa of N2. In ωB97M-V at 300 °C the fastest is SiF4 → SiF3 + F, which has only a ceiling. It's for single molecules, with no oligomer counted.", "fastest_of_them_at_300_°C": "the same in every method", "log10_of_the_ceiling_on_the_forward_rate_per_s": {"100 °C": {"ωB97M-V": -77.4, "PBE0-D3(BJ)": -73.6, "r²SCAN-D4": -75.0, "ωB97M(2)": -76.6, "CCSD(T)": -78.1}, "200 °C": {"ωB97M-V": -57.5, "PBE0-D3(BJ)": -54.6, "r²SCAN-D4": -55.6, "ωB97M(2)": -56.8, "CCSD(T)": -58.1}, "300 °C": {"ωB97M-V": -44.6, "PBE0-D3(BJ)": -42.3, "r²SCAN-D4": -43.1, "ωB97M(2)": -44.1, "CCSD(T)": -45.1}, "400 °C": {"ωB97M-V": -35.7, "PBE0-D3(BJ)": -33.7, "r²SCAN-D4": -34.4, "ωB97M(2)": -35.3, "CCSD(T)": -36.1}}, "spread_across_methods_in_powers_of_ten": {"100 °C": 4.5, "200 °C": 3.5, "300 °C": 2.8, "400 °C": 2.4}, "°C_at_which_the_ceiling_on_the_forward_rate_reaches_0.01_per_s": {"ωB97M-V": "over 800", "PBE0-D3(BJ)": "over 800", "r²SCAN-D4": "over 800", "ωB97M(2)": "over 800", "CCSD(T)": "over 800"}, "°C_at_which_SiF4 → SiF3 + F_alone_would_split_1%_of_10_Pa_of_its_reactant_at_equilibrium": {"ωB97M-V": "over 800", "PBE0-D3(BJ)": "over 800", "r²SCAN-D4": "over 800", "ωB97M(2)": "over 800", "CCSD(T)": "over 800"}}, "species": [{"species": "SiF4", "spin_in_ωB97M-V": "singlet", "in_PBE0-D3(BJ)": {"bond_lengths_Å": {"Si–F": [1.56]}, "dipole_moment_D": 0.0, "highest_filled_level_eV": -12.8, "orbital_gap_eV": 12.28, "zero_point_energy_kJ_per_mol": 33.0, "entropy_at_298_K_J_per_mol_K": 284, "atoms_Å": "F 0.000 0.000 0.000; Si -0.973 -1.170 0.348; F -2.435 -0.755 -0.008; F -0.577 -2.438 -0.474; F -0.880 -1.489 1.873"}}, {"species": "F", "spin_in_ωB97M-V": "doublet"}, {"species": "SiF3", "spin_in_ωB97M-V": "doublet", "in_PBE0-D3(BJ)": {"bond_lengths_Å": {"Si–F": [1.58]}, "atoms_Å": "F 0.000 0.000 0.000; Si -0.700 -0.562 -1.301; F -0.827 -2.131 -1.149; F -2.160 0.041 -1.370"}}], "relaxed_again_in_plane_waves": {"method": "From the same search, relaxed in rev-vdW-DF2 with the spin held, and with vibrations by finite differences. Its entropy is harmonic, at 1 bar, with softer modes raised to 50 cm⁻¹.", "species": [{"species": "SiF4", "in_rev-vdW-DF2": {"spin": "singlet", "entropy_at_298_K_J_per_mol_K": 285, "wavenumbers_cm⁻¹_(imaginary_as_negative)": "250 250 367 367 367 756 985 985 985"}}]}, "run_times": ["search over shapes, conformers and spins, with the learned potential OrbMol-v2, 2 runs (4 to 5 atoms): 11 to 15 s each on 4 vCPUs (AMD EPYC).", "rev-vdW-DF2 relaxations and vibrations in plane waves, in the DFT code (5 atoms): 157 s on 8 vCPUs (AMD EPYC).", "single points in four functionals in plane waves, in the DFT code, 4 runs (1 to 5 atoms): 41 to 80 s each on 8 vCPUs (AMD EPYC).", "PBE0-D3(BJ) relaxations and vibrations, in the DFT code, 3 runs (1 to 5 atoms): 5 to 56 s each on 4 vCPUs (AMD EPYC).", "single points in four functionals, with PBE0's charges and bond orders, in the DFT code, 3 runs (1 to 5 atoms): 7 to 27 s each on 4 vCPUs (AMD EPYC).", "survey of the ways to fall apart, with the learned potential OrbMol-v2 (5 atoms): 22 s on 4 vCPUs (AMD EPYC).", "CCSD(T) in a triple-zeta basis, and MP2 in a quadruple-zeta one, in the DFT code (5 atoms): 10 s on 8 vCPUs (AMD EPYC).", "CCSD(T) in a triple-zeta basis, and MP2 in a quadruple-zeta one, in the DFT code, 2 runs (1 to 4 atoms): 4 to 21 s each on 4 vCPUs (AMD EPYC)."]}